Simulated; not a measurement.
{"title": "Selective deposition: binding and first reactions of IiPr [1,3-diisopropylimidazol-2-ylidene] on amorphous SiO₂ with 4.1 OH per nm²", "notation": "A star marks what is bound to the surface. ·H marks a molecule or ligand that has taken up a hydrogen.", "series": [{"series": "Selective deposition: IiPr [1,3-diisopropylimidazol-2-ylidene] on each surface", "what_changes": "the surface"}, {"series": "Selective deposition: each inhibitor on amorphous SiO₂ with 4.1 OH per nm²", "what_changes": "the inhibitor"}], "method": {"slab": "The slab was cut from a glass that the learned potential PET-MAD-S 1.6 quenched from the melt, and that r²SCAN+rVV10 relaxed to zero stress. Its lower part is held, and the cut bonds there are capped with H or OH. That potential chose which silanols to condense, and annealed the top, and r²SCAN+rVV10 then chose among several forms. For this record DFT relaxed all but the 34 held atoms of the slab's 101 (Si₂₉H₁₂O₆₀), in a periodic cell of 12.05 by 12.04 Å at 91° (1.45 nm²) that is 32.5 Å high.", "dft": "Plane-wave PAW DFT, with a cutoff of 540 eV (around which the plane waves fade out), the Γ point alone, Gaussian smearing of 0.01 eV and a dipole correction. Each gas is one molecule in a box, at the same cutoff. Structures were converged on r²SCAN+rVV10's own forces, to 0.03 eV/Å unless a doubt says otherwise, by our optimiser, in which a learned potential only chooses the next point. Each energy is then a single point with a search for lower electronic states, magnetic ones included. The values in HSE06-D3(BJ), optB88-vdW, rev-vdW-DF2 and ωB97M-V are such single points on r²SCAN+rVV10's structures, and not those methods' own minima or saddles.", "search_for_poses": "Poses of the whole molecule were proposed by the learned potential PET-MAD-S 1.6.0 and another learned potential, from 240 starts and by brief heating. DFT relaxed 7 of the lowest. The bound state is the lowest that stayed whole, of those and of the reactions' own starts, and a lower one may exist.", "search_for_reactions": "The sorts of reaction were chosen by rule, from the molecule's groups and the face's sites. Each was searched with the potential PET-MAD (PET-MAD-S 1.6, learned from r²SCAN without spin), with D3(BJ) added, from many docked starts at a few sites of each kind and from the lowest poses, by climbing from half-made bonds and by driving them. A second search with a learned potential proposed further paths. DFT followed the likeliest paths of the likeliest sorts, going by their tops and by how firmly their products are held. A product is its own path's, and a lower one may lie at another site. No barrier was searched for between the gas, the bound state and a path's own start. A lower path, or another reaction altogether, may exist.", "states": "All of these are r²SCAN+rVV10's, unless a key names another method. An atom's number is its place in the cell, and a bonded neighbour is any atom within about 1.3 times the sum of the covalent radii, which at a saddle can be a mere contact. Energies count from the surface before the step, with any arriving gas far away. An imaginary wavenumber is from DFT's curvature along a direction that the optimiser's model gave, so its size is a lower limit. A slab's gap and edges are those of the whole thin slab at its k-points, surface states and underside included, so they aren't the material's own. Where a molecule has no bound empty level, its LUMO is a state of its box. The dipole is the whole cell's, and is positive where its positive end is on top. Positions are those of the molecule and the atoms that hold it, with the vacuum along +z."}, "known_errors": ["This method's transition states missed our check against measurements: r²SCAN+rVV10 put 18 of 19, mostly of small molecules on silicon and metals, lower against the gas than experiments do, and was off by 0.38 eV on average (76% of their mean size, or 3.7 decades in a rate at 250 °C), and rev-vdW-DF2 by 0.30 eV (59%). A second check judged r²SCAN+rVV10's mean errors by pass marks that we fixed beforehand. Its measurements are mostly of small molecules, and its desorptions mostly of weakly bound ones, near 200 K. The 55 free-energy barriers to desorption from metals were 22% off, mostly too high, which passes, but is no better than guessing one value for all (rev-vdW-DF2 was 30% off, mostly too low, and misses). Without Au and Ag r²SCAN+rVV10's error is 32%, which would miss. The 31 on bare oxides and graphite were 18% off, which passes (rev-vdW-DF2 was 29% off, and misses). The 20 prefactors of desorption were 1.5 decades off, mostly too high, which only just passes, but is no better than guessing one value for all. The 16 free-energy barriers to a first reaction on metals were 26% off, mostly too low, which misses (rev-vdW-DF2 was 26% off, mostly too low, and misses). The 14 free-energy barriers to a layer's decomposition on metals were 51% off, mostly too high, which misses, and is no better than guessing one value for all (rev-vdW-DF2 was 50% off, and misses). The worst was four times too high, in a perfect layer that left its fragments no free site, and 3 more layers gave no value. The 10 chances that a precursor reacts at a collision were 4.2 decades off, too high in 8, which misses, and is no better than guessing one value for all (rev-vdW-DF2 was 4.0 decades off, too high in 8, and misses). About half of those references are our estimates from the dose that saturates a face, whereas the calculation is for its best site. The 12 chances that H₂ or CH₄ reacts at a collision with a metal were 1.6 decades off, too high in 12, which passes (rev-vdW-DF2 was 1.0 decades off, too high in 10, and passes). The 43 full layers' densities were 27% off, which misses. On metals the outcome was right for 42 of 43 molecules that react on heating, and 18 of 27 that leave whole, which misses. Another 5 of its slowest cases hadn't ended. No rate was checked for a precursor of Mo, Ru or Hf, on a native oxide, or for any precursor on a layer.", "In r²SCAN+rVV10, 39 bound states moved by 0.02 eV on average (1% of the binding), and by 0.2 eV at most. The tops of 34 fastest reactions moved by 0.11 eV (11% of the barrier): four were lower by 0.1 to 0.5 eV, and three were higher, the worst by 0.8 and 1.2 eV. Once a slower reaction's top fell by 0.5 eV, which made it the fastest. Both searches share their potentials and their rules for sites, so they can miss the same path.", "Outside the rates, energies are electronic ones, extrapolated to no smearing, with no zero-point, thermal or entropy terms and no spin–orbit coupling. They hold for this slab and coverage, and the slab's size wasn't varied for this case.", "The face is one ideal slab, without steps, defects or impurities other than any that its description names, and it carries one such molecule in each cell.", "These are calculated steps on ideal slabs, and no forecast of whether or where a film grows, even where the methods agree. A rule that we built on such steps called 22 of 50 published cases of selective deposition rightly (44%), where always saying “no selectivity” gets 25.", "The SiO₂ slab isn't in its lowest form. The values here count from the slab as it was prepared, unless they say otherwise."], "doubts": ["This is one patch of 1.5 nm² of one glass, whose sites differ from each other and from other patches'. It has strained small rings, and hollows about 5 Å deep."], "binding": {"value": {"quantity": "adsorption energy, which is negative where it binds. With its sign turned it's the barrier to desorption, if none lies in the way of adsorption", "eV": {"r²SCAN+rVV10": -1.64, "HSE06-D3(BJ)": -1.73, "optB88-vdW": -1.89, "rev-vdW-DF2": -1.61, "ωB97M-V": -1.66}, "agreement": "The slab's 5 methods with dispersion agree on the sign, and span 0.28 eV, or 17% of r²SCAN+rVV10's value."}, "relaxed_poses_above_the_lowest_in_r²SCAN+rVV10_eV": "0.00 (it reacted), 0.01 (it reacted), 0.19 (it reacted), 0.19 (it reacted), 0.39 (it reacted), 0.81, 1.00. These are the relaxations' own energies, before any search for a lower magnetic state.", "held_by": "1 bond between its C and the face's Si", "shortest_distances_Å": {"its C to the face's Si": 1.94}, "states": {"the surface alone": {"bonded_neighbours_Å": {"Si75": "O73 1.61, O64 1.63, O80 1.63, O89 1.64"}, "bader_charges_e": {"Si75": 3.35}, "gap_eV": {"r²SCAN+rVV10": 6.22, "HSE06-D3(BJ)": 7.34}, "band_edges_from_the_vacuum_eV": {"r²SCAN+rVV10": {"highest_filled": -8.15, "lowest_empty": -1.93}, "HSE06-D3(BJ)": {"highest_filled": -9.09, "lowest_empty": -1.75}}, "dipole_e_Å": -0.49}, "the free molecule": {"bonded_neighbours_Å": {"N105": "C106 1.36, C112 1.38, C103 1.46", "C106": "N105 1.36, N107 1.36"}, "bader_charges_e": {"N105": -1.3, "C106": 0.79}, "homo_lumo_gap_eV": {"r²SCAN+rVV10": 4.77, "HSE06-D3(BJ)": 5.14}}, "the bound molecule": {"bonded_neighbours_Å": {"Si75": "O64 1.68, O89 1.70, O73 1.74, O80 1.74, C106 1.94", "N105": "C106 1.35, C112 1.38, C103 1.48", "C106": "N105 1.35, N107 1.35, Si75 1.94"}, "bader_charges_e": {"Si75": 3.31, "N105": -1.29, "C106": 0.59, "sum over the atoms from the gas": 0.11}, "gap_eV": {"r²SCAN+rVV10": 5.34, "HSE06-D3(BJ)": 5.94}, "dipole_e_Å": 0.71}}, "vibrations": {"method": "r²SCAN+rVV10, harmonic, with imaginary wavenumbers written as negative", "moving_atoms": "C9H16N2Si", "zero_point_energy_less_the_reactants_eV": 0.08, "wavenumbers_per_cm": [3294, 3274, 3130, 3127, 3127, 3119, 3115, 3115, 3099, 3096, 3089, 3089, 3025, 3024, 3021, 3018, 1586, 1501, 1500, 1496, 1493, 1484, 1476, 1471, 1470, 1463, 1461, 1426, 1411, 1410, 1389, 1388, 1380, 1344, 1329, 1320, 1311, 1207, 1198, 1194, 1157, 1151, 1145, 1104, 1085, 1057, 1022, 960, 955, 937, 933, 898, 897, 832, 748, 713, 671, 664, 639, 613, 566, 555, 539, 454, 444, 437, 366, 310, 282, 276, 267, 245, 237, 225, 214, 149, 117, 113, 94, 74, 59, 50, 45, 31]}, "positions_Å": "O64 -0.18 9.27 13.88; O73 2.13 9.44 14.59; Si75 0.85 8.28 14.75; O80 -0.45 7.24 15.25; O89 1.67 7.02 13.94; C102 -1.30 10.61 17.93; C103 -1.07 9.22 17.37; C104 -2.02 8.18 17.95; N105 0.33 8.80 17.60; C106 1.20 8.42 16.65; N107 2.34 8.09 17.29; C108 3.53 7.48 16.65; C109 4.81 8.08 17.21; C110 3.47 5.97 16.80; C111 2.18 8.25 18.65; C112 0.92 8.71 18.84; H113 -2.31 10.94 17.68; H114 -0.60 11.33 17.51; H115 -1.21 10.62 19.02; H116 -1.20 9.24 16.29; H117 -1.94 8.13 19.04; H118 -3.05 8.46 17.69; H119 -1.82 7.20 17.52; H120 3.45 7.74 15.60; H121 5.66 7.65 16.66; H122 4.95 7.82 18.26; H123 4.83 9.16 17.09; H124 3.54 5.68 17.85; H125 2.54 5.58 16.39; H126 4.31 5.52 16.27; H127 2.96 8.04 19.35; H128 0.40 8.98 19.75"}, "reactions": [{"sort": "protonation of its carbene by the face's O–H", "equation": "O–H* + IiPr → O* and (IiPr·H)*", "reacting_bonds": {"where_the_path's_search_began": "at an OH bonded to one Si, with that group's own hydrogen", "bonds_to_form": ["H99–C106"], "bonds_to_break": ["O98–H99"]}, "outcome": "No barrier was found along this path. DFT followed it downhill to the reacted state. It starts 0.18 eV below the reactants apart, with the gas's nearest atom 3.0 Å from one of the surface's.", "reference": "Its energies count from another form of the surface, 0.02 eV below the prepared one in r²SCAN+rVV10.", "values": [{"quantity": "reaction energy with all the products on the surface, from the reactants apart", "eV": {"r²SCAN+rVV10": -2.43, "HSE06-D3(BJ)": -2.48, "optB88-vdW": -2.75, "rev-vdW-DF2": -2.38, "ωB97M-V": -2.36}, "agreement": "The slab's 5 methods with dispersion agree on the sign, and span 0.39 eV, or 16% of r²SCAN+rVV10's value."}], "states": [{"state": "the path's start", "is": "no minimum, but the point from which DFT's free relaxation began, as the potential's search placed it", "energy_eV": -0.18, "lengths_Å": {"H99–C106": 4.44, "O98–H99": 0.96}}, {"state": "the path's end", "is": "a minimum", "energy_eV": -2.43, "lengths_Å": {"H99–C106": 1.09, "O98–H99": 2.07}, "bonded_neighbours_Å": {"O98": "Si74 1.56", "H99": "C106 1.09", "C106": "H99 1.09, N107 1.33, N105 1.34"}, "bader_charges_e": {"O98": -1.57, "H99": 0.23, "C106": 1.05, "sum over the atoms from the gas": 0.7}, "gap_eV": {"r²SCAN+rVV10": 5.13, "HSE06-D3(BJ)": 6.26}, "dipole_e_Å": 0.11}], "positions_Å": {"the path's end": "Si74 7.35 1.94 14.89; O98 7.32 2.94 16.09; H99 5.38 2.75 16.77; C102 2.22 -0.12 17.01; C103 3.47 0.69 17.28; C104 3.84 0.71 18.76; N105 3.30 2.08 16.80; C106 4.31 2.95 16.66; N107 3.81 4.12 16.27; C108 4.63 5.29 15.89; C109 4.75 5.32 14.37; C110 4.03 6.56 16.47; C111 2.44 4.00 16.15; C112 2.12 2.72 16.49; H113 2.42 -1.16 17.23; H114 1.91 -0.05 15.97; H115 1.39 0.21 17.64; H116 4.30 0.29 16.70; H117 3.04 1.15 19.36; H118 4.00 -0.31 19.10; H119 4.76 1.27 18.93; H120 5.61 5.10 16.33; H121 5.30 6.21 14.08; H122 3.77 5.35 13.91; H123 5.29 4.44 14.01; H124 3.06 6.77 16.03; H125 3.93 6.48 17.55; H126 4.70 7.38 16.24; H127 1.80 4.81 15.86; H128 1.17 2.22 16.50"}}], "rates": {"about": "Rates are by transition-state theory, from each named method's energies on r²SCAN+rVV10's structures, with a value for each temperature. The spread is the range of the methods' logarithms. rev-vdW-DF2 and optB88-vdW are close kin, so their agreement shows little. Gases are ideal, with their translation, rigid rotation, symmetry number and spin. Calculated vibrations are r²SCAN+rVV10's harmonic ones, of the whole molecule and of the surface's light atoms that it engages. A small imaginary one counts as real, and any under 50 cm⁻¹ is raised to that. Every site is taken to cover 0.2 nm², to match the calculated one, to ignore its neighbours and to trap each molecule that strikes it while it's empty. Desorption follows from that by detailed balance. “At once” marks a constant over kT/h, about 10¹³ s⁻¹, where this theory fails and no spread is given. A reaction's rate is how fast an unreacted site is converted for good, if that were its only reaction. A product can fall back until its by-product leaves, or until a further step uses it up, which is assumed to take a second. Only the time that a site spends unreacted is counted, so a rate can exceed that step's. A reaction with no barrier, whose product lies below the bound molecule, is taken straight from the gas, with no wait as that molecule, so its rate is an upper limit. The rate includes the wait for a molecule, so it can't exceed the collisions, and methods that all reach that limit may still differ on the barrier. Tunnelling, other conformers and a weakly bound molecule's free gliding are left out, so the spread isn't the whole error. These are single steps on an ideal face, and not rates of growth.", "celsius": [150, 250, 350, 450], "gas_pressure_Pa": 10, "log10_collisions_with_a_site_per_second": [4.3, 4.3, 4.2, 4.2], "the_whole_molecule": {"vibrations": "calculated", "entropy_of_adsorption_J_per_mol_K_at_250_C_and_1_bar": -197, "desorption": {"log10_prefactor_per_second_at_250_C": 18.3, "arrhenius_activation_energy_eV_at_250_C": {"r²SCAN+rVV10": 1.5, "rev-vdW-DF2": 1.46, "optB88-vdW": 1.74, "HSE06-D3(BJ)": 1.58, "ωB97M-V": 1.51}, "log10_rate_constant_per_second": {"r²SCAN+rVV10": [0.4, 3.9, 6.2, 7.8], "rev-vdW-DF2": [0.9, 4.2, 6.5, 8.1], "optB88-vdW": [-2.5, 1.5, 4.2, 6.1], "HSE06-D3(BJ)": [-0.5, 3.1, 5.5, 7.3], "ωB97M-V": [0.3, 3.8, 6.1, 7.8], "spread": [3.4, 2.7, 2.3, 2.0]}}, "log10_share_of_sites_taken_if_it_did_not_react": {"r²SCAN+rVV10": [0.0, -0.1, -2.0, -3.6], "rev-vdW-DF2": [0.0, -0.3, -2.3, -3.9], "optB88-vdW": [0.0, 0.0, -0.3, -1.9], "HSE06-D3(BJ)": [0.0, 0.0, -1.3, -3.1], "ωB97M-V": [0.0, -0.1, -1.9, -3.6], "spread": [0.0, 0.3, 2.0, 2.0]}}, "reactions": [{"equation": "O–H* + IiPr → O* and (IiPr·H)*", "note": "No barrier was found on the path to its product. By r²SCAN+rVV10 at 350 °C its product mostly falls back, so its rate rests on the assumed further step, and would be higher if that is quicker.", "vibrations": "calculated", "log10_rate_of_first_reaching_its_product_per_site_per_second": {"r²SCAN+rVV10": [4.3, 4.3, 4.2, 4.2], "rev-vdW-DF2": [4.3, 4.3, 4.2, 4.2], "optB88-vdW": [4.3, 4.3, 4.2, 4.2], "HSE06-D3(BJ)": [4.3, 4.3, 4.2, 4.2], "ωB97M-V": [4.3, 4.3, 4.2, 4.2], "spread": [0.0, 0.0, 0.0, 0.0]}, "log10_rate_per_site_per_second": {"r²SCAN+rVV10": [4.3, 4.3, 3.6, 1.1], "rev-vdW-DF2": [4.3, 4.3, 3.3, 0.8], "optB88-vdW": [4.3, 4.3, 4.2, 3.3], "HSE06-D3(BJ)": [4.3, 4.3, 3.9, 1.5], "ωB97M-V": [4.3, 4.3, 3.1, 0.6], "spread": [0.0, 0.0, 1.1, 2.7]}}]}, "run_times": ["placing of the adsorbate's starts, by geometry alone: 7 s on 4 vCPUs (AMD EPYC).", "relaxations with a learned potential, and not DFT, 2 runs (128 atoms): 5 to 71 s each on one shared H100.", "anneals by molecular dynamics, and relaxations with a learned potential, and not DFT, 2 runs (128 atoms): 43 to 84 s each on one shared H100.", "search for poses with the learned potential PET-MAD-S 1.6.0 and D3 (128 atoms): 2,518 s on 16 vCPUs (AMD EPYC).", "r²SCAN+rVV10 relaxation, with the learned potential PET-MAD choosing the steps, 11 runs (101 to 128 atoms): 36 to 307 s each on 16 vCPUs (AMD EPYC, Intel Xeon).", "r²SCAN+rVV10 single point, with a search for lower electronic states, 7 runs (101 to 128 atoms): 47 to 184 s each on 16 vCPUs (AMD EPYC, Intel Xeon).", "r²SCAN+rVV10 relaxation of a molecule in the DFT code, with the learned potential PET-MAD choosing the steps (27 atoms): 94 s on 8 vCPUs (Intel Xeon).", "r²SCAN+rVV10 single point of a molecule in the DFT code, with a search for lower electronic states (27 atoms): 57 s on 8 vCPUs (Intel Xeon).", "search for the step's paths with the learned potential PET-MAD and D3(BJ) (128 atoms): 2,263 s on 16 vCPUs (AMD EPYC).", "first guesses at the step's saddles with the learned potential PET-MAD and D3(BJ) (128 atoms): 547 s on 16 vCPUs (AMD EPYC).", "searches for saddles and their ends with a learned potential, and not DFT, 3 runs (128 atoms): 38 to 94 s each on one shared H100.", "turning groups about their bonds, with no energies: 4 s on 4 vCPUs (AMD EPYC).", "checks of the proposed structures with the learned potential PET-MAD and D3(BJ) (128 atoms): 405 s on 8 vCPUs (AMD EPYC).", "r²SCAN+rVV10 search for saddles and their ends in the DFT code, with the learned potential PET-MAD choosing the steps (128 atoms): 149 s on 32 vCPUs (AMD EPYC).", "rev-vdW-DF2 single point of a molecule in the DFT code, with a search for lower electronic states (27 atoms): 31 s on 8 vCPUs (AMD EPYC).", "optB88-vdW single point of a molecule in the DFT code, with a search for lower electronic states (27 atoms): 30 s on 8 vCPUs (AMD EPYC).", "HSE06-D3(BJ) single point of a molecule in the DFT code, with a search for lower electronic states (27 atoms): 32 s on 16 vCPUs (AMD EPYC).", "ωB97M-V single point of a molecule in the DFT code, with a search for lower electronic states (27 atoms): 160 s on 16 vCPUs (Intel Xeon).", "rev-vdW-DF2 single point, with a search for lower electronic states, 4 runs (101 to 128 atoms): 30 to 124 s each on 16 vCPUs (AMD EPYC, Intel Xeon).", "optB88-vdW single point, with a search for lower electronic states, 4 runs (101 to 128 atoms): 29 to 133 s each on 16 vCPUs (AMD EPYC, Intel Xeon).", "HSE06-D3(BJ) single point, with a search for lower electronic states, 3 runs (101 to 128 atoms): 212 to 467 s each on 16 vCPUs (AMD EPYC, Intel Xeon).", "ωB97M-V single point, with a search for lower electronic states, 3 runs (101 to 128 atoms): 550 to 1,294 s each on 16 vCPUs (AMD EPYC, Intel Xeon).", "r²SCAN+rVV10 force constants by finite differences in the DFT code, 7 runs (101 to 128 atoms): 75 to 2,747 s each on 16 vCPUs (AMD EPYC, Intel Xeon).", "r²SCAN+rVV10 force constants by finite differences in the DFT code (27 atoms): 1,190 s on 8 vCPUs (AMD EPYC).", "HSE06-D3(BJ) single point, with a search for lower electronic states (101 atoms): 13 s on one H200.", "ωB97M-V single point, with a search for lower electronic states (101 atoms): 31 s on one H200."]}